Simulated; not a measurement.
{"material": "CoSn₂ on AlSb(110)", "family": "metallic compounds on III–V and II–VI semiconductors", "design": {"semiconductor": "AlSb", "face": "(110)", "contact": "CoSn2"}, "name": "CoSn₂ on AlSb(110)", "semiconductor": "AlSb", "semiconductor_face": "(110)", "contact": "CoSn2", "contact_structure": "relaxed from COD 1524261", "contact_space_group": "I4/mcm", "spin": "none, so any magnetic order is left out", "terminating_element": null, "segregated_element": null, "method": "Periodic cells of alternating semiconductor and contact, each with two interfaces and its own orientation of the contact, which takes the strain. The learned potential PET-MAD chose each cell's endings and arrangement. Our DFT code then relaxed all but the semiconductor's middle in r²SCAN (PAW, 480 eV). A barrier joins r²SCAN's Fermi level to the bulk's HSE06 band edges through the electrostatic potential in that middle, with spin–orbit coupling in the valence edge. It and the interface energy are means of the cell's two interfaces. The interface energy is against the bulk semiconductor and the strained contact, whose strain energy is the learned potential's, at the chemical potentials given, which are in the middle of any range that is left free, and against the pure element for any added atoms. That with no reservoir has each cell at the potentials that favour it least, of those that the two crystals allow. A relaxation has settled once its forces are under 0.12 eV/Å and the next step promises under 0.03 eV, or once they are under 0.35 eV/Å and two steps have gained under 0.03 eV.", "check_against_measurements": {"summary": "This method failed its comparison with measurements on such contacts. Against 47 published barriers of cleanly laid contacts on III–V crystals, nearly all pure metals and two on an antimony-covered face, it was 0.30 eV off (root mean square), and 0.19 eV too low on average. The difference between two contacts on one crystal was 0.22 eV off, which is worse than the 0.17 eV of predicting none, though the difference between two semiconductors under one metal did beat that. These compounds, the ordered alloys and interface energies are unchecked. So these values are this method's, and aren't known to be a real contact's.", "properties": {}}, "notes": ["every interface is clean and at 0 K; the search lets the outer 3 to 4 Å of each crystal mix, which for a reactive metal can take up most or all of the contact, as that may be only 11 Å thick", "the search is short and can miss the lowest arrangement, and the barriers have no image lowering or band bending", "the k-mesh is shifted to leave out the zone's centre, so states at a band's very edge aren't sampled; a negative barrier means that the Fermi level lies in the band, and its size is rough", "VASP supplied the band edges' small steps from the k-mesh to the true extrema, and the spin–orbit shift"], "electron_barrier_eV": 1.02, "hole_barrier_eV": 0.55, "hse06_band_gap_eV": 1.57, "interface_energy_J_per_m2": 0.51, "interface_energy_with_no_reservoir_J_per_m2": 0.53, "values_are": "means over the cells", "cells_without_a_result": 0, "barrier_standard_error_eV": 0.1, "barrier_standard_error_is": "from the 0.14 eV by which such a contact's cells usually scatter", "chemical_potentials_against_the_elements_eV": {"Al": -0.27, "Sb": -0.27, "Co": 0.03, "Sn": 0.03}, "cells": [{"contact_face": "(101)", "contact_strains_percent": [5.0, -2.0], "area_angstrom2": 54.0, "formula": "Al25Co15Sb24Sn30", "electron_barrier_eV": 1.05, "hole_barrier_eV": 0.52, "interface_energy_J_per_m2": 0.56, "rough_electron_barriers_at_the_semiconductors_upper_and_lower_faces_from_the_field_in_its_middle_eV": [0.98, 1.13], "k_mesh": [4, 4, 1], "largest_force_eV_per_angstrom": 0.069, "relaxation_settled": true, "thickest_mixed_layer_angstrom": 0.0, "contact_atoms": 45, "contact_atoms_over_3.6_angstrom_from_the_semiconductors": 33, "structure_from_the_learned_potential": {"lattice_angstrom": [[0.0, 6.18, 0.0], [-8.74, 0.0, 0.0], [4.294, 1.943, 42.625]], "species": ["Sn", "Sn", "Co", "Co", "Sn", "Sn", "Sn", "Co", "Sn", "Sn", "Sb", "Al", "Sb", "Al", "Sb", "Al", "Al", "Sb", "Sb", "Al", "Sb", "Al", "Al", "Al", "Sb", "Sb", "Al", "Al", "Sb", "Sb", "Al", "Al", "Sb", "Sb", "Al", "Al", "Sb", "Sb", "Al", "Al", "Sb", "Sb", "Al", "Al", "Sb", "Sb", "Sb", "Sb", "Al", "Al", "Al", "Al", "Sb", "Sb", "Sb", "Sb", "Al", "Al", "Al", "Sn", "Sn", "Co", "Co", "Sn", "Sn", "Sn", "Co", "Co", "Sn", "Sn", "Sn", "Sn", "Co", "Co", "Sn", "Sn", "Sn", "Sn", "Co", "Co", "Sn", "Sn", "Sn", "Sn", "Co", "Co", "Sn", "Sn", "Sn", "Sn", "Co", "Co", "Sn", "Sn"], "cartesian_positions_angstrom": [[-7.532, 3.999, -16.626], [-3.173, 1.01, -16.427], [-4.884, 3.006, -16.267], [-0.733, 6.037, -16.217], [-2.476, 4.025, -15.725], [-6.439, 0.814, -15.672], [-0.668, 1.878, -14.52], [-7.023, 2.915, -14.395], [-5.167, 4.602, -14.207], [-8.567, 4.885, -13.979], [-6.596, 1.746, -12.151], [-4.48, 0.042, -12.111], [-2.196, 1.49, -12.047], [-8.707, 0.105, -11.669], [-4.375, 4.7, -9.886], [-2.214, 3.12, -9.899], [-6.504, 3.085, -9.839], [-8.713, 4.56, -9.698], [-2.2, 1.575, -7.686], [-4.358, 6.177, -7.647], [-6.536, 1.538, -7.658], [-0.012, 0.031, -7.608], [-2.185, 3.09, -5.463], [-6.555, 3.09, -5.463], [-4.37, 4.635, -5.463], [0.0, 4.635, -5.463], [0.0, 0.0, -3.278], [-4.37, 0.0, -3.278], [-2.185, 1.545, -3.278], [-6.555, 1.545, -3.278], [-6.555, 3.09, -1.092], [-2.185, 3.09, -1.092], [0.0, 4.635, -1.092], [-4.37, 4.635, -1.092], [-4.37, 0.0, 1.092], [0.0, 0.0, 1.092], [-6.555, 1.545, 1.092], [-2.185, 1.545, 1.092], [-2.185, 3.09, 3.278], [-6.555, 3.09, 3.278], [-4.37, 4.635, 3.278], [0.0, 4.635, 3.278], [0.0, 0.0, 5.463], [-4.37, 0.0, 5.463], [-2.185, 1.545, 5.463], [-6.555, 1.545, 5.463], [-8.742, 4.614, 7.622], [-4.377, 4.606, 7.62], [-2.188, 3.068, 7.671], [-6.565, 3.066, 7.671], [-4.384, 0.051, 9.72], [-0.005, 0.033, 9.743], [-2.192, 1.552, 9.891], [-6.567, 1.569, 9.908], [-0.02, 4.507, 11.796], [-4.37, 4.587, 11.816], [-2.18, 2.874, 12.26], [-6.565, 2.908, 12.284], [-4.382, 2.832, 13.973], [-0.226, 6.385, 14.036], [-4.114, 0.07, 14.217], [-2.252, 1.891, 14.44], [-6.432, 1.868, 14.43], [-8.686, 3.134, 14.611], [-2.68, 4.02, 15.913], [-6.761, 0.188, 16.191], [-0.244, 4.935, 16.43], [-4.276, 1.803, 16.368], [-6.206, 3.511, 16.423], [-1.77, 0.845, 16.718], [-4.402, 5.976, 18.063], [-0.096, 2.854, 18.039], [-6.231, 1.788, 18.399], [-1.95, 4.938, 18.405], [-3.674, 2.87, 18.668], [-8.109, 5.936, 18.785], [-6.368, 3.873, 20.007], [-2.028, 0.799, 20.07], [-8.142, 1.812, 20.411], [-3.815, 4.88, 20.376], [-5.563, 0.787, 20.759], [-1.199, 3.869, 20.732], [-3.899, 2.847, 22.09], [-8.273, 5.946, 22.068], [-5.639, 4.915, 22.387], [-1.327, 1.833, 22.394], [-3.074, 5.946, 22.758], [-7.431, 2.855, 22.755], [-5.814, 0.749, 24.114], [-1.397, 3.863, 24.105], [-7.539, 4.897, 24.355], [-3.129, 1.818, 24.459], [-4.938, 3.854, 24.776], [-0.537, 0.82, 24.784]]}, "structure_relaxed_in_r2scan": {"lattice_angstrom": [[0.0, 6.18, 0.0], [-8.74, 0.0, 0.0], [4.303, 1.936, 42.674]], "species": ["Sn", "Sn", "Co", "Co", "Sn", "Sn", "Sn", "Co", "Sn", "Sn", "Sb", "Al", "Sb", "Al", "Sb", "Al", "Al", "Sb", "Sb", "Al", "Sb", "Al", "Al", "Al", "Sb", "Sb", "Al", "Al", "Sb", "Sb", "Al", "Al", "Sb", "Sb", "Al", "Al", "Sb", "Sb", "Al", "Al", "Sb", "Sb", "Al", "Al", "Sb", "Sb", "Sb", "Sb", "Al", "Al", "Al", "Al", "Sb", "Sb", "Sb", "Sb", "Al", "Al", "Al", "Sn", "Sn", "Co", "Co", "Sn", "Sn", "Sn", "Co", "Co", "Sn", "Sn", "Sn", "Sn", "Co", "Co", "Sn", "Sn", "Sn", "Sn", "Co", "Co", "Sn", "Sn", "Sn", "Sn", "Co", "Co", "Sn", "Sn", "Sn", "Sn", "Co", "Co", "Sn", "Sn"], "cartesian_positions_angstrom": [[-7.54, 4.022, -16.603], [-3.176, 1.031, -16.395], [-4.879, 3.014, -16.271], [-0.777, 6.03, -16.234], [-2.504, 4.043, -15.766], [-6.349, 0.848, -15.657], [-0.64, 1.874, -14.554], [-7.019, 2.913, -14.38], [-5.179, 4.592, -14.19], [-8.617, 4.872, -13.997], [-6.598, 1.715, -12.16], [-4.464, 0.04, -12.114], [-2.199, 1.519, -12.062], [-8.726, 0.096, -11.682], [-4.377, 4.693, -9.884], [-2.21, 3.12, -9.892], [-6.507, 3.076, -9.851], [-8.713, 4.565, -9.7], [-2.202, 1.57, -7.679], [-4.36, 6.174, -7.653], [-6.537, 1.539, -7.654], [-0.009, 0.029, -7.612], [-2.185, 3.09, -5.463], [-6.555, 3.09, -5.463], [-4.37, 4.635, -5.463], [0.0, 4.635, -5.463], [0.0, 0.0, -3.278], [-4.37, 0.0, -3.278], [-2.185, 1.545, -3.278], [-6.555, 1.545, -3.278], [-6.555, 3.09, -1.092], [-2.185, 3.09, -1.092], [0.0, 4.635, -1.092], [-4.37, 4.635, -1.092], [-4.37, 0.0, 1.092], [0.0, 0.0, 1.092], [-6.555, 1.545, 1.092], [-2.185, 1.545, 1.092], [-2.185, 3.09, 3.278], [-6.555, 3.09, 3.278], [-4.37, 4.635, 3.278], [0.0, 4.635, 3.278], [0.0, 0.0, 5.463], [-4.37, 0.0, 5.463], [-2.185, 1.545, 5.463], [-6.555, 1.545, 5.463], [-8.75, 4.621, 7.613], [-4.38, 4.615, 7.621], [-2.191, 3.076, 7.672], [-6.569, 3.079, 7.666], [-4.388, 0.066, 9.72], [-0.011, 0.044, 9.73], [-2.197, 1.569, 9.892], [-6.574, 1.579, 9.888], [-0.023, 4.55, 11.812], [-4.397, 4.616, 11.844], [-2.186, 2.901, 12.277], [-6.586, 2.906, 12.283], [-4.403, 2.742, 13.969], [-0.174, 6.4, 14.057], [-4.039, 0.038, 14.235], [-2.234, 1.894, 14.422], [-6.499, 1.842, 14.392], [-8.69, 3.132, 14.65], [-2.669, 3.996, 15.888], [-6.743, 0.193, 16.186], [-0.214, 4.95, 16.45], [-4.286, 1.758, 16.326], [-6.178, 3.49, 16.403], [-1.755, 0.842, 16.699], [-4.412, 5.98, 18.094], [-0.075, 2.859, 18.048], [-6.187, 1.774, 18.382], [-2.014, 4.915, 18.351], [-3.687, 2.864, 18.66], [-8.108, 5.942, 18.775], [-6.359, 3.861, 20.025], [-2.02, 0.786, 20.055], [-8.148, 1.814, 20.396], [-3.807, 4.881, 20.411], [-5.573, 0.782, 20.788], [-1.221, 3.86, 20.724], [-3.897, 2.84, 22.116], [-8.275, 5.942, 22.064], [-5.642, 4.895, 22.435], [-1.329, 1.809, 22.393], [-3.077, 5.943, 22.779], [-7.429, 2.848, 22.764], [-5.787, 0.732, 24.137], [-1.38, 3.858, 24.15], [-7.564, 4.904, 24.367], [-3.083, 1.827, 24.496], [-4.914, 3.835, 24.82], [-0.571, 0.803, 24.81]]}}, {"contact_face": "(001)", "contact_strains_percent": [3.9, -2.0], "area_angstrom2": 81.0, "formula": "Al36Co20Sb36Sn48", "electron_barrier_eV": 0.99, "hole_barrier_eV": 0.58, "interface_energy_J_per_m2": 0.45, "k_mesh": [4, 2, 1], "largest_force_eV_per_angstrom": 0.031, "relaxation_settled": true, "thickest_mixed_layer_angstrom": 0.0, "contact_atoms": 68, "contact_atoms_over_3.6_angstrom_from_the_semiconductors": 52, "structure_from_the_learned_potential": {"lattice_angstrom": [[0.0, 6.18, 0.0], [-13.11, 0.0, 0.0], [-3.308, -0.016, 42.916]], "species": ["Sn", "Sn", "Sn", "Sn", "Sn", "Sn", "Sn", "Sn", "Co", "Co", "Co", "Co", "Sn", "Sn", "Sn", "Sn", "Sn", "Sn", "Sn", "Sn", "Al", "Al", "Al", "Sb", "Sb", "Sb", "Sb", "Sb", "Al", "Al", "Sb", "Al", "Al", "Sb", "Al", "Sb", "Sb", "Al", "Al", "Al", "Al", "Sb", "Sb", "Sb", "Al", "Al", "Al", "Sb", "Sb", "Sb", "Al", "Al", "Al", "Sb", "Sb", "Sb", "Al", "Al", "Al", "Sb", "Sb", "Sb", "Al", "Al", "Al", "Sb", "Sb", "Sb", "Al", "Al", "Al", "Sb", "Sb", "Sb", "Al", "Sb", "Sb", "Al", "Sb", "Al", "Al", "Sb", "Al", "Al", "Sb", "Sb", "Sb", "Sb", "Sb", "Al", "Al", "Al", "Sn", "Sn", "Sn", "Sn", "Sn", "Sn", "Sn", "Sn", "Co", "Co", "Co", "Co", "Sn", "Sn", "Sn", "Sn", "Sn", "Sn", "Sn", "Sn", "Co", "Co", "Co", "Co", "Sn", "Sn", "Sn", "Sn", "Sn", "Sn", "Sn", "Sn", "Co", "Co", "Co", "Co", "Sn", "Sn", "Sn", "Sn", "Sn", "Sn", "Sn", "Sn", "Co", "Co", "Co", "Co"], "cartesian_positions_angstrom": [[-9.105, 2.75, -17.462], [-6.964, 4.749, -17.432], [-2.538, 2.713, -17.431], [-0.404, 4.752, -17.405], [-10.231, 5.859, -17.361], [-3.713, 5.778, -17.378], [-5.86, 1.625, -17.355], [-12.405, 1.676, -17.324], [-4.786, 3.671, -16.149], [-11.241, 3.817, -16.127], [-1.541, 0.618, -16.142], [-8.064, 0.666, -16.076], [-3.531, 1.86, -14.718], [-10.112, 1.991, -14.686], [-6.231, 5.399, -14.609], [-6.98, 2.544, -14.569], [-12.89, 5.227, -14.521], [-2.996, 4.982, -14.528], [-0.361, 2.272, -14.488], [-9.41, 5.031, -14.49], [-4.33, 6.058, -12.209], [-13.064, 0.102, -12.004], [-8.808, 6.066, -11.952], [-2.224, 1.564, -11.947], [-6.559, 1.425, -11.938], [-10.84, 1.591, -11.863], [-4.39, 4.623, -9.916], [-0.006, 4.665, -9.856], [-6.538, 3.055, -9.821], [-2.194, 3.135, -9.817], [-8.704, 4.591, -9.764], [-10.924, 3.164, -9.741], [-4.362, 6.15, -7.683], [-2.194, 1.55, -7.658], [-0.019, 6.182, -7.644], [-10.935, 1.529, -7.636], [-6.528, 1.531, -7.637], [-8.726, 6.199, -7.624], [-10.925, 3.09, -5.463], [-6.555, 3.09, -5.463], [-2.185, 3.09, -5.463], [-13.11, 4.635, -5.463], [-8.74, 4.635, -5.463], [-4.37, 4.635, -5.463], [-8.74, 0.0, -3.278], [-4.37, 0.0, -3.278], [-13.11, 0.0, -3.278], [-10.925, 1.545, -3.278], [-6.555, 1.545, -3.278], [-2.185, 1.545, -3.278], [-6.555, 3.09, -1.092], [-2.185, 3.09, -1.092], [-10.925, 3.09, -1.092], [-8.74, 4.635, -1.092], [-4.37, 4.635, -1.092], [0.0, 4.635, -1.092], [-4.37, 0.0, 1.092], [-13.11, 0.0, 1.092], [-8.74, 0.0, 1.092], [-6.555, 1.545, 1.092], [-2.185, 1.545, 1.092], [-10.925, 1.545, 1.092], [-2.185, 3.09, 3.278], [-10.925, 3.09, 3.278], [-6.555, 3.09, 3.278], [-4.37, 4.635, 3.278], [0.0, 4.635, 3.278], [-8.74, 4.635, 3.278], [-13.11, 0.0, 5.463], [-8.74, 0.0, 5.463], [-4.37, 0.0, 5.463], [-2.185, 1.545, 5.463], [-10.925, 1.545, 5.463], [-6.555, 1.545, 5.463], [-2.176, 3.108, 7.623], [-13.089, 4.622, 7.638], [-4.386, 4.617, 7.636], [-6.581, 3.091, 7.643], [-8.756, 4.64, 7.659], [-10.924, 3.058, 7.683], [-4.379, 0.069, 9.74], [-2.16, 1.499, 9.764], [-8.761, 0.043, 9.818], [-13.104, 6.146, 9.821], [-6.572, 1.568, 9.852], [-10.956, 1.532, 9.917], [-4.303, 4.679, 11.865], [-0.021, 4.513, 11.938], [-8.794, 4.646, 11.946], [-2.27, 2.978, 11.948], [-6.522, 3.188, 11.996], [-10.903, 2.968, 12.212], [-2.87, 1.944, 14.484], [-6.917, 5.355, 14.494], [-9.562, 1.881, 14.519], [-6.344, 2.134, 14.515], [-0.432, 5.623, 14.575], [-12.797, 2.302, 14.617], [-3.562, 5.079, 14.683], [-10.099, 4.936, 14.719], [-1.524, 3.742, 16.08], [-4.705, 0.715, 16.125], [-8.112, 3.694, 16.137], [-11.359, 0.57, 16.148], [-5.866, 4.751, 17.323], [-12.432, 4.703, 17.36], [-10.288, 2.675, 17.372], [-3.694, 2.757, 17.36], [-6.98, 1.647, 17.401], [-9.113, 5.789, 17.431], [-0.431, 1.645, 17.438], [-2.57, 5.826, 17.464], [-1.508, 3.717, 18.769], [-8.062, 3.707, 18.795], [-11.342, 0.62, 18.798], [-4.8, 0.634, 18.764], [-0.411, 5.773, 20.098], [-6.961, 5.77, 20.086], [-2.613, 1.67, 20.099], [-9.161, 1.656, 20.106], [-12.429, 2.69, 20.119], [-5.877, 2.691, 20.101], [-3.699, 4.752, 20.113], [-10.247, 4.743, 20.11], [-4.783, 0.633, 21.448], [-11.333, 0.626, 21.47], [-1.505, 3.724, 21.456], [-8.057, 3.713, 21.453], [-3.69, 2.68, 22.823], [-10.246, 2.679, 22.821], [-5.888, 4.746, 22.803], [-12.448, 4.757, 22.82], [-2.604, 5.783, 22.813], [-9.155, 5.778, 22.802], [-6.971, 1.653, 22.806], [-0.428, 1.66, 22.81], [-8.073, 3.711, 24.118], [-1.531, 3.724, 24.144], [-4.795, 0.615, 24.111], [-11.349, 0.625, 24.15]]}, "structure_relaxed_in_r2scan": {"lattice_angstrom": [[0.0, 6.18, 0.0], [-13.11, 0.0, 0.0], [-3.298, -0.002, 42.956]], "species": ["Sn", "Sn", "Sn", "Sn", "Sn", "Sn", "Sn", "Sn", "Co", "Co", "Co", "Co", "Sn", "Sn", "Sn", "Sn", "Sn", "Sn", "Sn", "Sn", "Al", "Al", "Al", "Sb", "Sb", "Sb", "Sb", "Sb", "Al", "Al", "Sb", "Al", "Al", "Sb", "Al", "Sb", "Sb", "Al", "Al", "Al", "Al", "Sb", "Sb", "Sb", "Al", "Al", "Al", "Sb", "Sb", "Sb", "Al", "Al", "Al", "Sb", "Sb", "Sb", "Al", "Al", "Al", "Sb", "Sb", "Sb", "Al", "Al", "Al", "Sb", "Sb", "Sb", "Al", "Al", "Al", "Sb", "Sb", "Sb", "Al", "Sb", "Sb", "Al", "Sb", "Al", "Al", "Sb", "Al", "Al", "Sb", "Sb", "Sb", "Sb", "Sb", "Al", "Al", "Al", "Sn", "Sn", "Sn", "Sn", "Sn", "Sn", "Sn", "Sn", "Co", "Co", "Co", "Co", "Sn", "Sn", "Sn", "Sn", "Sn", "Sn", "Sn", "Sn", "Co", "Co", "Co", "Co", "Sn", "Sn", "Sn", "Sn", "Sn", "Sn", "Sn", "Sn", "Co", "Co", "Co", "Co", "Sn", "Sn", "Sn", "Sn", "Sn", "Sn", "Sn", "Sn", "Co", "Co", "Co", "Co"], "cartesian_positions_angstrom": [[-9.117, 2.732, -17.488], [-6.967, 4.749, -17.429], [-2.536, 2.692, -17.442], [-0.401, 4.748, -17.414], [-10.239, 5.838, -17.354], [-3.707, 5.746, -17.366], [-5.868, 1.617, -17.387], [-12.411, 1.68, -17.327], [-4.795, 3.649, -16.134], [-11.263, 3.826, -16.102], [-1.553, 0.598, -16.139], [-8.1, 0.667, -16.082], [-3.507, 1.816, -14.718], [-10.058, 2.017, -14.706], [-6.2, 5.41, -14.604], [-6.935, 2.532, -14.585], [-12.934, 5.226, -14.528], [-2.995, 4.929, -14.482], [-0.33, 2.275, -14.483], [-9.337, 5.0, -14.477], [-4.336, 6.09, -12.196], [-13.076, 0.077, -12.013], [-8.816, 6.069, -11.966], [-2.22, 1.555, -11.918], [-6.576, 1.436, -11.92], [-10.865, 1.581, -11.888], [-4.389, 4.636, -9.907], [-0.005, 4.669, -9.842], [-6.547, 3.078, -9.813], [-2.193, 3.145, -9.798], [-8.715, 4.609, -9.762], [-10.925, 3.164, -9.757], [-4.37, 6.16, -7.683], [-2.196, 1.55, -7.65], [-0.012, 6.191, -7.646], [-10.932, 1.54, -7.638], [-6.537, 1.541, -7.634], [-8.728, 6.203, -7.627], [-10.925, 3.09, -5.463], [-6.555, 3.09, -5.463], [-2.185, 3.09, -5.463], [-13.11, 4.635, -5.463], [-8.74, 4.635, -5.463], [-4.37, 4.635, -5.463], [-8.74, 0.0, -3.278], [-4.37, 0.0, -3.278], [-13.11, 0.0, -3.278], [-10.925, 1.545, -3.278], [-6.555, 1.545, -3.278], [-2.185, 1.545, -3.278], [-6.555, 3.09, -1.092], [-2.185, 3.09, -1.092], [-10.925, 3.09, -1.092], [-8.74, 4.635, -1.092], [-4.37, 4.635, -1.092], [0.0, 4.635, -1.092], [-4.37, 0.0, 1.092], [-13.11, 0.0, 1.092], [-8.74, 0.0, 1.092], [-6.555, 1.545, 1.092], [-2.185, 1.545, 1.092], [-10.925, 1.545, 1.092], [-2.185, 3.09, 3.278], [-10.925, 3.09, 3.278], [-6.555, 3.09, 3.278], [-4.37, 4.635, 3.278], [0.0, 4.635, 3.278], [-8.74, 4.635, 3.278], [-13.11, 0.0, 5.463], [-8.74, 0.0, 5.463], [-4.37, 0.0, 5.463], [-2.185, 1.545, 5.463], [-10.925, 1.545, 5.463], [-6.555, 1.545, 5.463], [-2.179, 3.113, 7.626], [-13.098, 4.63, 7.633], [-4.383, 4.629, 7.637], [-6.573, 3.099, 7.646], [-8.756, 4.64, 7.648], [-10.931, 3.07, 7.683], [-4.38, 0.072, 9.756], [-2.17, 1.516, 9.759], [-8.759, 0.055, 9.795], [-13.113, 6.167, 9.812], [-6.571, 1.577, 9.842], [-10.955, 1.546, 9.905], [-4.323, 4.668, 11.886], [-0.038, 4.524, 11.916], [-8.792, 4.646, 11.914], [-2.275, 2.974, 11.963], [-6.536, 3.169, 12.01], [-10.91, 2.999, 12.194], [-2.793, 1.9, 14.468], [-6.896, 5.366, 14.469], [-9.568, 1.839, 14.474], [-6.389, 2.134, 14.522], [-0.394, 5.612, 14.581], [-12.777, 2.306, 14.59], [-3.513, 5.101, 14.702], [-10.072, 4.904, 14.705], [-1.56, 3.748, 16.077], [-4.724, 0.727, 16.096], [-8.12, 3.688, 16.125], [-11.364, 0.554, 16.123], [-5.874, 4.762, 17.317], [-12.437, 4.701, 17.376], [-10.281, 2.654, 17.353], [-3.698, 2.741, 17.345], [-6.976, 1.655, 17.404], [-9.108, 5.782, 17.429], [-0.431, 1.653, 17.419], [-2.577, 5.814, 17.482], [-1.498, 3.709, 18.781], [-8.059, 3.704, 18.793], [-11.338, 0.61, 18.784], [-4.794, 0.641, 18.762], [-0.407, 5.755, 20.118], [-6.96, 5.752, 20.099], [-2.623, 1.681, 20.114], [-9.168, 1.659, 20.11], [-12.436, 2.668, 20.123], [-5.888, 2.676, 20.115], [-3.707, 4.753, 20.126], [-10.25, 4.742, 20.111], [-4.796, 0.618, 21.461], [-11.345, 0.617, 21.476], [-1.519, 3.718, 21.476], [-8.065, 3.699, 21.472], [-3.688, 2.663, 22.845], [-10.236, 2.664, 22.823], [-5.896, 4.753, 22.828], [-12.453, 4.768, 22.835], [-2.61, 5.77, 22.827], [-9.159, 5.753, 22.819], [-6.972, 1.651, 22.826], [-0.434, 1.665, 22.82], [-8.059, 3.699, 24.163], [-1.517, 3.735, 24.179], [-4.777, 0.612, 24.15], [-11.336, 0.622, 24.165]]}}], "run_times": ["structure search with the learned potential PET-MAD, 2 runs (94 to 140 atoms): 416 to 618 s each on 16 vCPUs (AMD EPYC).", "r²SCAN relaxation in our DFT code, 2 runs (94 to 140 atoms): 122 to 180 s each on 16 vCPUs (AMD EPYC).", "r²SCAN single point in our DFT code (94 atoms): 280 s on 16 vCPUs (AMD EPYC).", "r²SCAN single point in our DFT code (140 atoms): 145 s on 16 vCPUs (AMD EPYC)."]}